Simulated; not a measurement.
{"title": "CF₄ breaking its C–F bond, on bare Co(0001)", "sort": "an etchant's dissociation", "process": "chemical etching, by neutral molecules or atoms in a vacuum, with no ions, light or solvent", "equation": "the surface + CF₄(g) → CF₃ (near the surface, with no covalent bond to it) + F (on 3 Co)", "notation": "A star marks an atom that is bound to the rest of the solid, a dot a dangling bond, and (g) one molecule or atom in the gas.", "surface": "bare Co(0001).", "molecules": ["CF₄, carbon tetrafluoride"], "series": [{"series": "A molecule breaks one of its bonds on a bare surface (the surface: bare Co(0001))", "what_changes": "the etchant", "here": "CF₄"}, {"series": "A molecule breaks one of its bonds on a bare surface (the etchant: CF₄)", "what_changes": "the surface and its site", "here": "bare Co(0001)"}], "method": {"slab": "The slab was cut from the bulk crystal, with 4 atomic layers. The lowest 2 are held at the bulk's places. For this record DFT relaxed all but the 32 held atoms of the slab's 64 (Co₆₄), in a periodic cell of 9.85 by 9.85 Å at 120° (0.84 nm²) that is 22.5 Å high.", "dft": "Plane-wave PAW DFT, with a cutoff of 570 eV (around which the plane waves fade out), a 3×3 mesh of k-points shifted from Γ by 0.5 and 0.5 of a step, Gaussian smearing of 0.2 eV and a dipole correction. Each gas is one molecule in a box, at the same cutoff. Structures were converged on r²SCAN+rVV10's own forces, to 0.03 eV/Å unless a doubt says otherwise, by our optimiser, in which a learned potential only chooses the next point. Each energy is then a single point with a search for lower electronic states, magnetic ones included. That search keeps the metal's magnetic order.", "search": "Paths were searched with the potential PET-MAD (PET-MAD-S 1.6, learned from r²SCAN without spin), with D3(BJ) added. From 2 choices of reacting atoms it relaxed 128 poses with the bonds half made, tried to climb from 20 of them to saddles, and drove the bonds from 10 other starts, and found 15 paths, repeats included. The choices were of these sorts: with only F drawn to Co; with F drawn to Co and C to Co. 4 of the lowest paths were then tried in DFT. The record gives one that runs downhill from the gas if there is one, and otherwise the lowest, preferring those without side reactions. Each saddle has a negative curvature in DFT, and was followed down on both sides. A lower path, or another reaction altogether, may exist. Any barrier between the gas and the path's start wasn't searched for in DFT. Beside those counts, a second search from 37 new starts, with another learned potential, offered DFT no further path. The lowest product was sought from poses of the whole gas, and then by 373 relaxations in another learned potential, with the fragments set down at random sites or as in like cases' products. DFT relaxed 4 of the forms that those searches gave. The times that are listed leave out those searches' runs on the potentials.", "zero_point_terms": "They are harmonic, from the vibrations of 7 atoms at and around the reacting bonds, with all the others held.", "warnings": "The optimiser's points go through the program's interface for dynamics, which can warn of a trajectory's energy whenever the search jumps to an unrelated structure. A real change of electronic state at a given structure shows against its single point, and is then listed as a doubt."}, "known_errors": ["This sort of step hasn't been checked against measurements. Where 17 saddles from the same search were set against experiments, mostly for small molecules on silicon and metals, r²SCAN+rVV10's energy from the gas was off by 0.38 eV on average (70% of their mean size), and too low in 16. In a related check of 14 measured bonds of H, O, Cl and I atoms to metals, r²SCAN+rVV10 overbound by a mean 12% (28% in the four with a halogen), where RPBE erred by 5%.", "In a random 44 steps with a whole barrier, a harder search from another seed moved that by a mean 0.04 eV (3%), and lowered no highest saddle by over 0.05 eV, but in two it found only a barrier 0.3 or 0.5 eV (5 or 48%) higher. Of eight with a partial or stray path, it lowered one by 1.05 eV (75% of those barriers' mean). Of 11 with no barrier, it gave a saddle in one. ", "Energies are electronic ones, extrapolated to no smearing, with no zero-point, thermal or entropy terms and no spin–orbit coupling. They hold for this slab and coverage, and the slab's size wasn't varied for this case."], "reacting_bonds": {"mechanism_searched": "One C–F bond parts. The halves were drawn towards open atoms of the surface, but are free to end anywhere, or to part further.", "site_and_mechanism": "with F drawn to Co and C to Co", "bonds_to_break": ["F66–C65"], "pairs_that_the_search_drew_together": ["Co49–F66", "Co50–C65"]}, "outcome": "One saddle was found on the path. The lowest product found with no other bond of the gas parted is CF₃ (on 2 Co) + F (on 3 Co).", "values": [{"quantity": "barrier", "definition": "The energy of the saddle less that of the path's start.", "eV": {"r²SCAN+rVV10": 1.53, "rev-vdW-DF2": 1.49, "RPBE": 1.66}, "agreement": "The slab's 2 methods with dispersion span 0.04 eV, or 3% of r²SCAN+rVV10's value.", "zero_point_term_to_add_eV": {"r²SCAN+rVV10": -0.09}}, {"quantity": "saddle's energy from the gas", "definition": "The energy of the saddle less that of the reactants apart. It's negative where the saddle lies below the gas's level.", "eV": {"r²SCAN+rVV10": 1.31, "rev-vdW-DF2": 1.36, "RPBE": 1.82}, "zero_point_term_to_add_eV": {"r²SCAN+rVV10": -0.08}}, {"quantity": "reverse barrier", "definition": "The energy of the saddle less that of the path's end.", "eV": {"r²SCAN+rVV10": 0.4, "rev-vdW-DF2": 0.08, "RPBE": 0.3}, "agreement": "The slab's 2 methods with dispersion span 0.32 eV, or 80% of r²SCAN+rVV10's value.", "zero_point_term_to_add_eV": {"r²SCAN+rVV10": 0.0}}, {"quantity": "largest rise", "definition": "Each method's own largest rise from one state to a later one, between the reactants and the products, among the states that it calculated. In r²SCAN+rVV10 it's from the path's start to the saddle.", "eV": {"r²SCAN+rVV10": 1.53, "rev-vdW-DF2": 1.49, "RPBE": 1.82}, "agreement": "The slab's 2 methods with dispersion span 0.04 eV, or 3% of r²SCAN+rVV10's value.", "zero_point_term_to_add_eV": {"r²SCAN+rVV10": -0.09}}, {"quantity": "adsorption energy", "definition": "The energy of the path's start less that of the reactants apart. It's negative where the gas binds, before it reacts. Only places near the reacting sites were searched.", "eV": {"r²SCAN+rVV10": -0.22, "rev-vdW-DF2": -0.13, "RPBE": 0.15}, "zero_point_term_to_add_eV": {"r²SCAN+rVV10": 0.01}}, {"quantity": "reaction energy", "definition": "The energy of the path's end less that of the reactants apart. It's negative where the step releases energy. The product is the minimum in which this path ends, and may not be the lowest.", "eV": {"r²SCAN+rVV10": 0.91, "rev-vdW-DF2": 1.28, "RPBE": 1.52}, "zero_point_term_to_add_eV": {"r²SCAN+rVV10": -0.08}}, {"quantity": "reaction energy to the lowest product found", "definition": "The energy of the same bond's splitting, to the lowest product of a separate search over sites and conformers, which a learned potential proposed and DFT relaxed. No path to that product was calculated. This case's series take this value. In it C65 is bonded to F67, F69, F68 and Co55; F66 is bonded to Co54, Co49 and Co53.", "eV": {"r²SCAN+rVV10": -0.91, "rev-vdW-DF2": -0.53, "RPBE": 0.36}}], "rate_constants": {"about": "log₁₀ of rates in s⁻¹ over one saddle at one site, by harmonic transition-state theory. Each takes its method's energies, and r²SCAN+rVV10's quantum vibrations of the atoms that the zero-point terms cover, with those under 50 cm⁻¹ raised to that. The spread is that of the methods with dispersion. It isn't the whole error, since tunnelling, other paths, anharmonic motion and the other atoms' entropy are left out. None is given where a barrier is too low for the theory, or from a molecule that the method binds by under 3kT. They haven't been checked against measurements, and aren't rates of growth or etching.", "tables": [{"of": "From the gas over the saddle. It's for a free site and an ideal gas at 1 Torr, and holds while adsorbed molecules mostly desorb again. None is given where they would mostly fill the site.", "rates": [{"celsius": 25, "log10_per_second": {"r²SCAN+rVV10": -18.8, "rev-vdW-DF2": -19.6, "RPBE": -27.4}, "spread_in_decades": 0.8}, {"celsius": 250, "log10_per_second": {"r²SCAN+rVV10": -9.1, "rev-vdW-DF2": -9.6, "RPBE": -14.0}, "spread_in_decades": 0.5}, {"celsius": 600, "log10_per_second": {"r²SCAN+rVV10": -3.7, "rev-vdW-DF2": -4.0, "RPBE": -6.6}, "spread_in_decades": 0.3}]}, {"of": "From the path's start over the saddle. The molecule can desorb instead, so this doesn't rank gases by how readily they react.", "rates": [{"celsius": 25, "log10_per_second": {"r²SCAN+rVV10": -12.1, "rev-vdW-DF2": -11.4, "RPBE": null}, "spread_in_decades": 0.7}, {"celsius": 250, "log10_per_second": {"r²SCAN+rVV10": -1.3, "rev-vdW-DF2": null, "RPBE": null}}]}, {"of": "Backwards from the path's end over the saddle.", "rates": [{"celsius": 25, "log10_per_second": {"r²SCAN+rVV10": 5.3, "rev-vdW-DF2": 10.7, "RPBE": 7.0}, "spread_in_decades": 5.4}, {"celsius": 250, "log10_per_second": {"r²SCAN+rVV10": 8.2, "rev-vdW-DF2": 11.3, "RPBE": 9.1}, "spread_in_decades": 3.1}, {"celsius": 600, "log10_per_second": {"r²SCAN+rVV10": 9.7, "rev-vdW-DF2": 11.6, "RPBE": 10.3}, "spread_in_decades": 1.9}]}]}, "states": {"about": "All of these are r²SCAN+rVV10's, unless a key names another method. An atom's number is its place in the cell, and a bonded neighbour is any atom within about 1.3 times the sum of the covalent radii, which at a saddle can be a mere contact. Energies count from the surface before the step, with any arriving gas far away. An imaginary wavenumber is from DFT's curvature along a direction that the optimiser's model gave, so its size is a lower limit. Stiff vibrations are the harmonic ones above 1300 cm⁻¹, of the atoms around the reacting bonds alone. Atoms' moments are Hirshfeld's. Where a molecule has no bound empty level, its LUMO is a state of its box. A d band's centre is taken from 10 eV below the Fermi level to 5 eV above. The dipole is the whole cell's, and is positive where its positive end is on top.", "in_order": [{"state": "the surface before the step", "is": "a minimum", "bonded_neighbours_Å": {"Co49": "9 Co at 2.39 to 2.46", "Co50": "9 Co at 2.39 to 2.46"}, "bader_charges_e": {"Co49": -0.02, "Co50": -0.02}, "moments_muB": {"cell": 114.56, "Co49": 1.8, "Co50": 1.8}, "work_function_eV": 5.11, "d_band_centres_from_the_fermi_level_eV": {"Co49": -1.72, "Co50": -1.72}, "cell's_moment_by_method_muB": {"r²SCAN+rVV10": 114.6, "rev-vdW-DF2": 106.6, "RPBE": 107.5}, "dipole_e_Å": 0.02}, {"state": "the arriving gas", "is": "a molecule of CF₄", "lengths_Å": {"F66–C65": 1.32}, "bonded_neighbours_Å": {"C65": "F67 1.32, F66 1.32, F69 1.32, F68 1.32", "F66": "C65 1.32"}, "bader_charges_e": {"C65": 2.66, "F66": -0.66}, "homo_lumo_gap_eV": {"r²SCAN+rVV10": 10.81}}, {"state": "the path's start", "is": "a minimum", "energy_eV": -0.22, "lengths_Å": {"F66–C65": 1.33, "Co49–F66": 3.98, "Co50–C65": 4.69}, "bonded_neighbours_Å": {"Co49": "9 Co at 2.39 to 2.47", "Co50": "9 Co at 2.39 to 2.47", "C65": "F69 1.32, F67 1.33, F68 1.33, F66 1.33", "F66": "C65 1.33"}, "bader_charges_e": {"Co49": 0.0, "Co50": -0.02, "C65": 2.65, "F66": -0.68, "sum over the atoms from the gas": -0.05}, "moments_muB": {"cell": 114.56, "Co49": 1.8, "Co50": 1.8, "C65": 0.0, "F66": 0.0}, "work_function_eV": 4.95, "dipole_e_Å": 0.1}, {"state": "the saddle", "is": "a saddle", "energy_eV": 1.31, "lengths_Å": {"F66–C65": 1.89, "Co49–F66": 2.18, "Co50–C65": 5.12}, "imaginary_wavenumber_per_cm": 431, "stiff_vibrations_per_cm": [1310, 1311], "bonded_neighbours_Å": {"Co49": "F66 2.18, 9 Co at 2.41 to 2.52", "Co50": "9 Co at 2.39 to 2.47", "C65": "F68 1.30, F69 1.30, F67 1.30", "F66": "Co49 2.18, Co64 2.19, Co52 2.20"}, "bader_charges_e": {"Co49": 0.13, "Co50": -0.03, "C65": 2.25, "F66": -0.67, "sum over the atoms from the gas": -0.4}, "moments_muB": {"cell": 114.37, "Co49": 1.84, "Co50": 1.8, "C65": -0.3, "F66": 0.03}, "work_function_eV": 4.54, "dipole_e_Å": 0.29, "other_bonds_since_the_reactants": "Co52–F66 and Co64–F66 formed"}, {"state": "the path's end", "is": "a minimum", "energy_eV": 0.91, "lengths_Å": {"F66–C65": 2.8, "Co49–F66": 2.03, "Co50–C65": 5.51}, "bonded_neighbours_Å": {"Co49": "F66 2.03, 9 Co at 2.42 to 2.56", "Co50": "9 Co at 2.38 to 2.47", "C65": "F69 1.32, F67 1.32, F68 1.32", "F66": "Co52 2.03, Co49 2.03, Co64 2.03"}, "bader_charges_e": {"Co49": 0.19, "Co50": -0.02, "C65": 2.0, "F66": -0.72, "sum over the atoms from the gas": -0.72}, "moments_muB": {"cell": 114.06, "Co49": 1.88, "Co50": 1.8, "C65": -0.63, "F66": 0.08}, "work_function_eV": 5.41, "dipole_e_Å": -0.11, "other_bonds_since_the_reactants": "Co52–F66 and Co64–F66 formed"}]}, "structures": {"about": "Positions in Å of the reacting groups and the atoms that hold them, with the vacuum along +z. The minima and saddles are r²SCAN+rVV10's. The slab is periodic in its plane, so two bonded atoms may be printed a cell apart.", "the path's start": "Co49 1.23 0.71 11.99; Co50 0.00 2.85 11.99; Co52 2.46 -1.42 11.99; Co64 0.00 -1.42 11.99; C65 -0.01 -0.06 15.67; F66 -0.01 -1.29 15.19; F67 1.08 0.57 15.26; F68 -1.08 0.59 15.23; F69 -0.03 -0.10 16.99", "the saddle": "Co49 1.23 0.75 12.03; Co50 -0.01 2.85 11.98; Co52 2.49 -1.44 12.03; Co64 -0.03 -1.44 12.03; C65 1.17 -0.62 15.56; F66 1.22 -0.70 13.66; F67 1.39 0.63 15.86; F68 -0.02 -1.02 15.89; F69 2.11 -1.42 15.97", "the path's end": "Co49 1.23 0.77 12.05; Co50 -0.01 2.85 11.98; Co52 2.51 -1.45 12.05; Co64 -0.05 -1.45 12.05; C65 0.97 -0.51 16.24; F66 1.23 -0.71 13.45; F67 1.19 0.75 16.56; F68 -0.23 -0.90 16.62; F69 1.90 -1.30 16.74"}, "run_times": ["search for the step's paths with the learned potential PET-MAD and D3(BJ) (69 atoms): 2,318 s on 16 vCPUs (Intel Xeon).", "starts for a second search with the learned potential PET-MAD and D3(BJ) (69 atoms): 202 s on 8 vCPUs (AMD EPYC).", "searches for saddles and their ends with a learned potential, and not DFT (69 atoms): 68 s on one shared H100.", "r²SCAN+rVV10 relaxation, with the learned potential PET-OMat choosing the steps (64 atoms): 376 s on 16 vCPUs (AMD EPYC).", "r²SCAN+rVV10 single point, with a search for lower electronic states, 10 runs (64 to 69 atoms): 301 to 806 s each on 16 vCPUs (AMD EPYC, AMD EPYC 9755, Intel Xeon, Intel Xeon 6975P-C).", "r²SCAN+rVV10 relaxation of a molecule in the DFT code, with the learned potential PET-MAD choosing the steps (5 atoms): 15 s on 8 vCPUs (AMD EPYC).", "r²SCAN+rVV10 single point of a molecule in the DFT code, with a search for lower electronic states (5 atoms): 16 s on 8 vCPUs (AMD EPYC).", "r²SCAN+rVV10 search for saddles and their ends in the DFT code, with the learned potential PET-MAD choosing the steps (69 atoms): 15,965 s on 16 vCPUs (Intel Xeon).", "r²SCAN+rVV10 relaxation, with the learned potential PET-MAD choosing the steps, 6 runs (69 atoms): 549 to 1,421 s each on 16 vCPUs (AMD EPYC, AMD EPYC 9755, Intel Xeon).", "rev-vdW-DF2 single point, with a search for lower electronic states, 2 runs (64 to 69 atoms): 251 to 303 s each on 16 vCPUs (AMD EPYC 9755, Intel Xeon).", "RPBE single point, with a search for lower electronic states, 2 runs (64 to 69 atoms): 192 to 273 s each on 16 vCPUs (AMD EPYC 9755, Intel Xeon).", "rev-vdW-DF2 single point of a molecule in the DFT code, with a search for lower electronic states (5 atoms): 10 s on 8 vCPUs (AMD EPYC).", "RPBE single point of a molecule in the DFT code, with a search for lower electronic states (5 atoms): 5 s on 8 vCPUs (AMD EPYC).", "rev-vdW-DF2 single points on 3 structures in the DFT code, with a search for lower electronic states (69 atoms): 886 s on 16 vCPUs (Intel Xeon).", "RPBE single points on 3 structures in the DFT code, with a search for lower electronic states (69 atoms): 863 s on 16 vCPUs (Intel Xeon).", "r²SCAN+rVV10 force constants by finite differences in the DFT code, 4 runs (64 to 69 atoms): 1,379 to 4,452 s each on 16 vCPUs (AMD EPYC 9755, Intel Xeon).", "r²SCAN+rVV10 force constants by finite differences in the DFT code (5 atoms): 65 s on 8 vCPUs (AMD EPYC)."]}